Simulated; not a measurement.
{"formula": "YSc2IO8", "space_group": "Cmmm", "property": "orbital make-up of the electronic states", "method": {"name": "r²SCAN, with Löwdin's projections of the states", "program": "our DFT code", "known_error": "In our tests on 61 crystals, our DFT code and VASP agreed within 0.05 eV on a centre and 1 point on a share nine times in ten, but another choice of orbitals often changes a share by 10 to 60% of itself, and typically moves a centre by 0.1 eV, or by 0.3 for an early metal's d and 0.7 for a metal's p."}, "notes": ["Our DFT code projects the states on free atoms' orbitals, made orthogonal by Löwdin's method, and our own script averages over energy, so counts and shares are approximate.", "A shell's centre is the mean energy of the middle 80% of its filled states, over all its element's atoms, and its marks are the means around their 10% and 90% points. Its count includes its share of the bonds, so a formally empty shell has one too.", "What a shell has below the lowest energy that is counted, as in the 2s bands of N, O and F, is left out, so its count can be short.", "Energies are from the valence-band top, and states are counted down to −12 eV. A shell may have gaps between its marks, so its centre is a mean and needn't be a level. Weight in a distant band can pull a mark far out, and the centre too.", "The shares of the highest filled and the lowest empty state are means over any states that are degenerate with them. Those within 0.3 eV can differ, since a flatter band nearby can outweigh that state.", "The rest of the states lies in shells that aren't named, such as most elements' outer s, or in no orbital, as between the atoms. Most metals' empty p shells aren't projected on, so their neighbours' counts and shares take in part of that weight.", "The d shells of Y and Sc are wide enough to take in part of the neighbours' states, so their weight in the filled states can be too high.", "These states are calculated without spin–orbit coupling, which would split I 5p.", "The remaining notes are on the crystal's structure and ground state.", "The gap in r²SCAN is typically 20 to 30% too narrow, by our tests."], "values": {"filled_shells": {"Y 4d": {"electrons_per_atom": 1.1, "centre_eV": -2.75, "lower_mark_eV": -5.2, "upper_mark_eV": -1.2}, "Sc 3d": {"electrons_per_atom": 1.2, "centre_eV": -2.55, "lower_mark_eV": -5.1, "upper_mark_eV": -1.1}, "I 5p": {"electrons_per_atom": 1.4, "centre_eV": -6.6, "lower_mark_eV": -7.0, "upper_mark_eV": -5.9}, "O 2p": {"electrons_per_atom": 5.0, "centre_eV": -2.34, "lower_mark_eV": -5.4, "upper_mark_eV": -0.7}}, "shares_within_0.3_eV_of_the_valence_band_top_percent": {"O 2p": 94, "Sc 3d": 3, "the rest": 3}, "shares_within_0.3_eV_of_the_conduction_band_bottom_percent": {"O 2p": 38, "Sc 3d": 19, "Y 4d": 7, "the rest": 35}, "shares_of_the_highest_filled_state_percent": {"O 2p": 94, "Sc 3d": 2, "the rest": 4}, "shares_of_the_lowest_empty_state_percent": {"O 2p": 36, "Sc 3d": 18, "Y 4d": 9, "the rest": 36}}, "structure": {"cell": {"a": 6.773, "b": 6.788, "c": 6.555}, "sites": [["Y", "2a", 0, 0, 0], ["Sc", "4l", 0, 0.5, 0.2424], ["I", "2d", 0, 0, 0.5], ["O", "4i", 0, 0.3177, 0], ["O", "4j", 0, 0.2773, 0.5], ["O", "8o", 0.1895, 0, 0.2899]], "relaxed_in": "r²SCAN", "starting_structure": "a calculated one from the Alexandria database"}, "ground_state": {"method": "r²SCAN", "program": "our DFT code", "energy_above_hull_meV_per_atom": 34, "magnetic_order": "none"}, "run_times": {"this_property": ["Our DFT code, r²SCAN single point with density of states (12 atoms, 144 k-points, 1,296-point k-mesh for the density of states): 23 s on 16 vCPUs (Intel Xeon)."]}}